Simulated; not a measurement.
{"material": "amorphous Fe₅₆Co₂₅B₁₄Zr₅", "nominal_atomic_percent": {"B": 14.0, "Co": 25.0, "Fe": 56.0, "Zr": 5.0}, "how_its_cells_were_made": "The learned potential PET-OMat-S 1.0 cooled 4 melts of about 100 atoms (starting temperature 2600 to 2900 K) at 71 to 79 K/ps, with its pressure corrected to DFT's, to 45% of their starting temperature, and then to 300 K in a few ps. VASP, in r²SCAN at one k-point, with collinear spin from a ferromagnetic start, then relaxed each glass's atoms and volume at 0 K. So fast a quench leaves more disorder than a real glass has, and the composition may really crystallise or unmix.", "cell": "Number 4 of 4. One cell's values scatter about the glass's.", "atoms_in_the_cell": {"B": 14, "Co": 26, "Fe": 57, "Zr": 5}, "structure": {"method": "A learned potential's quench, relaxed in r²SCAN by VASP.", "cubic_cell_side_angstrom": 10.486, "positions_angstrom": {"B": [[4.58, 4.2, 9.32], [1.34, 8.05, 1.12], [7.67, 7.15, 1.22], [2.64, 2.91, 3.29], [2.04, 8.72, 8.96], [8.01, 10.03, 3.97], [4.06, 8.46, 2.27], [8.98, 1.95, 9.78], [0.45, 4.9, 5.1], [6.61, 2.44, 3.62], [1.34, 3.22, 8.57], [7.81, 1.74, 0.59], [9.24, 8.71, 4.2], [5.36, 9.41, 7.51]], "Co": [[5.52, 7.89, 8.81], [4.97, 9.65, 5.52], [2.0, 1.01, 3.75], [10.07, 4.76, 3.22], [0.46, 1.54, 9.17], [3.15, 4.22, 7.95], [9.04, 6.91, 2.81], [7.61, 7.16, 7.36], [5.2, 7.58, 6.53], [7.33, 6.53, 9.81], [2.04, 9.9, 1.87], [0.33, 4.1, 0.03], [3.51, 2.06, 1.65], [7.29, 9.59, 7.37], [7.75, 4.8, 7.35], [1.92, 5.69, 6.24], [2.86, 0.19, 5.87], [3.45, 9.65, 3.82], [5.87, 9.5, 3.15], [9.02, 10.44, 5.68], [6.3, 3.21, 5.45], [0.84, 6.22, 1.76], [2.28, 7.73, 3.06], [3.43, 9.28, 7.68], [4.51, 4.06, 0.78], [10.01, 5.9, 6.8]], "Fe": [[2.69, 0.32, 9.93], [0.63, 2.92, 4.13], [7.49, 8.92, 9.89], [9.99, 0.38, 3.39], [9.08, 4.05, 5.59], [5.38, 3.24, 7.61], [2.17, 4.23, 1.78], [1.12, 7.7, 7.32], [2.6, 2.95, 10.1], [9.08, 0.08, 0.49], [9.7, 3.6, 8.44], [3.28, 6.84, 8.23], [0.93, 9.42, 4.8], [4.63, 7.32, 4.11], [7.64, 1.02, 2.6], [7.68, 4.43, 3.47], [0.81, 3.52, 6.65], [0.66, 9.58, 10.27], [4.73, 1.32, 3.66], [5.63, 5.58, 7.95], [8.87, 3.05, 1.79], [9.39, 5.85, 9.07], [4.76, 1.98, 9.76], [4.98, 6.11, 10.17], [9.06, 5.39, 1.01], [2.71, 5.46, 10.33], [7.0, 1.01, 9.26], [5.73, 8.05, 1.05], [9.57, 7.8, 0.53], [3.24, 8.21, 0.16], [2.25, 5.27, 3.94], [6.44, 5.71, 5.43], [9.25, 0.07, 8.41], [9.5, 8.23, 8.67], [0.44, 7.0, 4.5], [7.11, 8.44, 5.09], [4.28, 10.38, 1.41], [5.17, 0.94, 7.16], [1.08, 7.08, 9.84], [2.83, 7.86, 5.6], [4.15, 5.46, 5.97], [8.04, 8.98, 2.2], [2.72, 1.6, 7.9], [5.04, 10.02, 9.5], [6.52, 5.33, 1.42], [0.06, 8.75, 2.51], [6.71, 6.85, 3.19], [8.59, 6.41, 5.01], [6.66, 0.72, 5.02], [8.7, 2.17, 4.37], [1.14, 5.27, 8.43], [6.49, 0.06, 0.87], [0.51, 1.27, 5.95], [1.04, 10.05, 7.64], [6.0, 2.45, 1.59], [9.5, 8.35, 6.33], [3.82, 6.35, 1.88]], "Zr": [[8.0, 2.03, 7.09], [0.8, 1.73, 1.33], [7.13, 3.8, 9.82], [3.26, 2.81, 5.62], [4.84, 4.32, 3.43]]}}, "density": {"method": "The volume that VASP's r²SCAN gave after the learned potential's quench.", "known_error": "Against 31 measured amorphous metals it was 3% high on average, and its root-mean-square error in a change was 9%.", "g_per_cm3": 7.67}}